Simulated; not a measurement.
{"formula": "CsCrSnSe4", "space_group": "Pm", "property": "refractive index and optical absorption", "method": {"name": "r²SCAN+rVV10 by independent particles, moved to HSE06's gap, without excitons, local fields, phonons or spin–orbit coupling", "program": "dft", "known_error": "We have no test on magnets, and in our tests on 54 other crystals with direct gaps over 1.2 eV, it missed the refractive index measured below the gap by 3% on average."}, "notes": ["In a magnet one shift for all transitions is crude, and those within an ion's own shell, which colour many such crystals, are missing.", "Spin–orbit coupling, which is left out, narrows the band gap by an estimated 0.08 eV, and may move the onsets by as much.", "HSE06 can open a false gap in a magnetic chalcogenide, pnictide or intermetallic compound of V, Cr, Fe, Co or Ni that is really a metal, or make a real gap far too wide: in one of our tests three times the measured one.", "The onsets share the error of HSE06's gap. In our tests on 44 magnetic insulators of 3d metals, HSE06 missed the measured gap, mostly an edge of absorption, by 0.7 eV on average, and was usually too wide.", "The remaining notes are on the crystal's structure and ground state.", "Without a U, the gap in r²SCAN+rVV10 of a compound with moments on an open d shell can be several times too narrow.", "r²SCAN+rVV10 can choose the wrong magnetic order, or give one to a crystal that really has none."], "caution": "Some of these results are doubtful; see the notes after them.", "values": {"refractive_index_at_long_wavelengths": 2.65, "electronic_permittivity": 7.04, "refractive_index_at_589_nm": 2.96, "refractive_index_at_589_nm_by_polarisation": {"perpendicular to the ab plane": 2.68, "along b": 3.09, "along a": 3.11}, "birefringence_at_long_wavelengths": 0.356, "birefringence_at_589_nm": 0.426, "abbe_number": null, "onset_of_direct_absorption_at_1_per_μm_eV": 1.56, "onset_above_band_gap_eV": 0.46, "onset_of_direct_absorption_at_10_per_μm_eV": 2.37, "direct_absorption_at_589_nm_per_μm": 4.5, "efficiency_of_an_ideal_solar_cell_0.5_μm_thick_by_direct_absorption_percent": 19.8}, "structure": {"cell": {"a": 6.485, "b": 3.845, "c": 8.824, "beta": 105.09}, "sites": [["Cs", "1a", 0, 0, 0], ["Cr", "1a", 0.1329, 0, 0.5044], ["Sn", "1b", 0.6348, 0.5, 0.5051], ["Se", "1a", 0.5135, 0, 0.6816], ["Se", "1a", 0.7506, 0, 0.3272], ["Se", "1b", 0.0431, 0.5, 0.6699], ["Se", "1b", 0.2276, 0.5, 0.3403]], "relaxed_in": "r²SCAN+rVV10", "starting_structure": "a calculated one, made by putting other elements into a structure from the Materials Project or the Crystallography Open Database and relaxing it with the learned potential PET-OMat"}, "ground_state": {"method": "r²SCAN+rVV10", "program": "dft", "energy_above_hull_meV_per_atom": 0, "magnetic_order": "antiferromagnetic"}, "notes_on_the_results": {"notes": ["Every transition is moved up by 0.35 eV, which makes the least direct gap 1.51 eV, as in HSE06. The band gap in HSE06 is 1.10 eV, and without phonons nothing is absorbed between the two.", "The transition across r²SCAN+rVV10's least direct gap is allowed: its Kane energy 2|p|²/m is 1.12 eV, as a mean over polarisations.", "Some polarisation reaches 1 per μm at 1.52 eV, and at 2.14 eV all of them do, a spread of 0.62 eV. The first polarisation lies at 7° from a and the last perpendicular to the ab plane, 86° apart.", "Up to 9 eV, the mean ε₂, smoothed by 0.1 eV, has peaks of 7.1 at 3.1 eV, 6.7 at 4.0 eV and 8.3 at 5.6 eV.", "Light of 589 nm lies above the direct gap, so the index there is the real part of a complex one, which we haven't tested and which can change fast with the wavelength. The mean index rises by 0.2552 from 656 to 486 nm, for an Abbe number of 7.7, which doesn't count, since the crystal absorbs at or near those wavelengths.", "Sunlight (AM1.5G) offers 44.2 mA/cm² above the band gap of 1.10 eV, of which a film 500 nm thick on a mirror, with no reflection at its front, absorbs 27.0 by direct transitions. With only the radiative loss of a perfect absorber with that gap, a film's efficiency would be 19.8%. With so indirect a gap a real film also absorbs with a phonon's help, as silicon does, and could be far more efficient."]}, "run_times": {"this_property": ["HSE06 single point with band energies (14 atoms, 18 k-points, bands at 7 k-points, spin-polarised): 58 s on 16 vCPUs (AMD EPYC).", "PBEsol+U single point (14 atoms, 8 k-points, spin-polarised): 19 s on 4 vCPUs (Intel Xeon).", "HSE06 single point (14 atoms, 18 k-points, spin-polarised): 36 s on 16 vCPUs (Intel Xeon).", "r²SCAN+rVV10 single point with independent-particle optics (14 atoms, 84 k-points, 42-point k-mesh for the optics, 186 bands, k·p interpolation between the k-points, spin-polarised): 2.1 min on 16 vCPUs (Intel Xeon).", "r²SCAN+rVV10 single point with independent-particle optics (14 atoms, 84 k-points, 1 k-point for the optics, 33 empty bands, spin-polarised): 74 s on 16 vCPUs (Intel Xeon).", "Together these used 79 vCPU-minutes."]}}